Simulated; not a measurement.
{"formula": "Mg7Zn2Al2", "space_group": "C2/m", "property": "optical response and colour of a metal", "method": {"name": "r²SCAN", "program": "dft", "known_error": "In our tests on 21 metals, its reflectance near 633 nm missed the measured one by 4 percentage points in the median, but by 19 to 28 in copper, TiN and AuAl₂, and in an earlier test by 38 in VN."}, "notes": ["The spectrum is that of independent particles, without local fields or spin–orbit coupling. The free electrons' damping isn't calculated, but taken as 0.1 eV. The transitions between bands are smeared by 0.1 eV, and their lifetimes, which would smooth peaks and dips, are left out.", "A reflectance is a flat surface's at normal incidence, and the colour is that of its mirror reflection in daylight. They and ε are means over polarisations. The film is free-standing and has that mean ε, and the sunlight is AM1.5G. The sphere is far smaller than the wavelength, and a value for a range is a mean over photon energy.", "The lowest plasmon is taken as the first energy at which ε₁ rises through zero with an ε₂ under 2, or under 5 if that zero is sharp. The strongest peak of energy loss can lie far higher. Over 8 eV ε₁ often grazes zero, so the plasmon can be many eV wide, and another zero could have counted. Its energy hasn't been tested against measurement."], "values": {"unscreened_plasma_energy_of_free_electrons_eV": 6.1, "least_unscreened_plasma_energy_over_polarisations_eV": 5.65, "polarisation_of_plasmon_and_onset": "in the direction in which the crystal conducts best", "lowest_plasmon_eV": 12.07, "interband_onset_eV": null, "reflectance_percent": {"450 nm": 86, "550 nm": 85, "633 nm": 86, "650 nm": 86}, "permittivity_at_633_nm": {"ε1": -34, "ε2": 19}, "interband_ε2": {"0.5 eV": 152, "0.75 eV": 120, "1 eV": 89, "1.25 eV": 62, "1.5 eV": 38, "2 eV": 17, "3 eV": 5.4, "5 eV": 1.0}, "plasmonic_quality_−ε1/ε2_at_633_nm": 1.8, "colour_CIELAB": {"L*": 94, "a*": 0, "b*": 0, "C*": 0}, "sunlight_absorbed_by_an_opaque_piece_percent": 15, "daylight_through_a_10_nm_film_percent": 16, "width_of_hyperbolic_range_eV": 0.0, "absorption_of_a_small_sphere_in_water_um2_per_um3": {"400 to 700 nm": 5.6, "700 to 1350 nm": 1.4}, "mean_interband_ε2_from_800_to_2500_nm": 89}, "structure": {"cell": {"a": 7.378, "b": 8.287, "c": 7.412, "beta": 107.46}, "sites": [["Mg", "2a", 0, 0, 0], ["Mg", "4i", 0.1476, 0, 0.4173], ["Mg", "8j", 0.2068, 0.3148, 0.1811], ["Zn", "4i", 0.382, 0, 0.1829], ["Al", "4h", 0, 0.3197, 0.5]], "relaxed_in": "r²SCAN", "starting_structure": "a calculated one from the Alexandria database"}, "ground_state": {"method": "r²SCAN", "program": "dft", "energy_above_hull_meV_per_atom": 53, "magnetic_order": "none"}, "notes_on_the_results": {"notes": ["The free electrons' plasma energy is 6.10 eV (6.6 perpendicular to the ab plane, 6.0 along b and 5.6 along a). The plasmon is given for light polarised in the direction in which the crystal conducts best. With the transitions between bands, the lowest plasmon lies at 12.07 eV, where that polarisation's ε₁ rises through zero and ε₂, with the free electrons' part, is 0.15.", "For light polarised in the direction in which the crystal conducts best, the ε₂ of the transitions between bands is already over 1 at 0.3 eV, the lowest energy that is looked at, so no onset is given. A clear window, in which it stays under 1 just above the plasmon, is looked for only where the plasmon lies under 5 eV.", "The absorption of a small sphere of it in water has no strong, clear peak between 0.5 and 5 eV, but rises to 134 μm² per μm³ by 5 eV. The sphere's plasmon needs ε₁ near −3.5 and a small ε₂."]}, "run_times": {"this_property": ["r²SCAN single point with independent-particle optics (11 atoms, 288 k-points, 72-point k-mesh for the optics, 115 bands, k·p interpolation between the k-points): 41 s on 16 vCPUs (AMD EPYC)."]}}